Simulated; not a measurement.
{"formula": "C11H9NO2Se", "space_group": "P-1", "property": "spin–orbit splittings at the band edges", "method": {"name": "r²SCAN with spin–orbit coupling", "program": "dft", "known_error": "In our tests on 11 semiconductors with no atom heavier than tellurium, r²SCAN's split-off energies were typically 5% under the measured ones (in Carrier and Wei, arXiv:cond-mat/0403409), while its gaps are usually too narrow, and its spin splittings have had only one test against measurement (Sakano et al., arXiv:1205.3005)."}, "notes": ["The bands, and so the gap, were made self-consistent with spin–orbit coupling, with no atom moved.", "The crystal has an inversion, which with time reversal keeps every level twofold, so no band's spins are split.", "Coordinates of k are in the reciprocal axes of the conventional cell.", "The remaining notes are on the crystal's structure and ground state.", "In a crystal of molecules, the gap in r²SCAN+rVV10 was typically 35 to 45% narrower than by G₀W₀ in our tests."], "structure": {"cell": {"a": 6.042, "b": 7.715, "c": 11.147, "alpha": 80.52, "beta": 82.81, "gamma": 75.66}, "sites": [["C", "2i", 0.0351, 0.2598, 0.0989], ["C", "2i", 0.0924, 0.7548, 0.1264], ["C", "2i", 0.1359, 0.1764, 0.8958], ["C", "2i", 0.1977, 0.184, 0.0107], ["C", "2i", 0.1925, 0.6732, 0.9262], ["C", "2i", 0.2388, 0.6174, 0.6091], ["C", "2i", 0.2587, 0.6806, 0.0399], ["C", "2i", 0.3204, 0.7729, 0.5997], ["C", "2i", 0.3818, 0.4506, 0.6467], ["C", "2i", 0.4015, 0.5449, 0.3282], ["C", "2i", 0.4571, 0.2418, 0.3719], ["H", "2i", 0.0866, 0.2649, 0.1876], ["H", "2i", 0.0666, 0.6244, 0.5876], ["H", "2i", 0.2128, 0.905, 0.5721], ["H", "2i", 0.2618, 0.1181, 0.8264], ["H", "2i", 0.3189, 0.6166, 0.8567], ["H", "2i", 0.3733, 0.1284, 0.0326], ["H", "2i", 0.3276, 0.3253, 0.6536], ["H", "2i", 0.4362, 0.631, 0.06], ["H", "2i", 0.3886, 0.1233, 0.3762], ["O", "2i", 0.0401, 0.1955, 0.6235], ["O", "2i", 0.3385, 0.9269, 0.2627], ["N", "2i", 0.3174, 0.4012, 0.3355], ["Se", "2i", 0.1876, 0.7753, 0.2808]], "relaxed_in": "r²SCAN+rVV10", "starting_structure": "a measured one from the Crystallography Open Database"}, "values": {"r²SCAN_gap_without_the_coupling_eV": 3.97, "r²SCAN_gap_with_the_coupling_eV": 3.97, "valence_top_at": "near k = (0.54, 0.17, 0.5)", "conduction_bottom_at": "near k = (−0.25, 0.29, 0.33)", "valence_spin_splitting_meV": 0, "valence_spin_splitting_coefficient_α_eV_Å": 0, "conduction_spin_splitting_meV": 0, "conduction_spin_splitting_coefficient_α_eV_Å": 0}, "ground_state": {"method": "r²SCAN+rVV10", "program": "dft", "energy_above_hull_meV_per_atom": 368, "magnetic_order": "none"}, "notes_on_the_results": {"notes": ["Without the coupling, neither edge is a threefold level that lies clear of the other bands, so no split-off energy is given."]}, "run_times": {"this_property": ["r²SCAN single point, 2 runs (48 atoms): 18 s (90 k-points) and 32 s (24 k-points) on 16 vCPUs (Intel Xeon).", "r²SCAN single point with band energies, 3 runs (48 atoms, 24 k-points): from 9 s (bands at 15 k-points) to 20 s (bands at 88 k-points) on 16 vCPUs (Intel Xeon), summing to 44 s.", "r²SCAN+SOC single point with band energies (48 atoms, 24 k-points, with a search for the band edges over many further k-points): 77 s on 16 vCPUs (Intel Xeon).", "Together these used 46 vCPU-minutes."]}}